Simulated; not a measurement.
{"formula": "NdAlGe", "space_group": "I4_1md", "property": "relaxed structure and ground state", "method": {"name": "LAK", "program": "VASP 6.6.1", "in_general": "The crystal is relaxed with density functional theory in VASP, a plane-wave PAW code, using LAK, a meta-GGA functional, with spin. DFT starts from a learned potential's guess (PET-MAD or PET-OMat) where that lies near the starting structure, and from the starting structure too where the guess goes far. A few collinear magnetic orders are tried wherever a moment survives, and the relaxation keeps the starting symmetry unless such an order lowers it. All this is at 0 K, for perfectly ordered crystals, without zero-point energy, spin–orbit coupling, a Hubbard U or long-range dispersion forces. VASP gives the energies, forces and stresses, and our own optimiser moves the atoms and the cell, with the stress corrected for the finite cutoff.", "caveats": ["Holding 4f in the core can leave false steps in formation energy against La and Lu, which keep it in the valence. We haven't measured them in LAK. A frozen 4f shell overstates the lanthanides' contraction. In our r²SCAN tests against measured cells, insulators' volumes were typically 2% too large with Pr or Nd and 1 to 2% too small with Dy to Tm, against 0.5% too large with Y, La or Lu.", "Our PAW files hold the 4f electrons of Nd in the core, as those of a trivalent ion, so its 4f moments and levels are left out unless a method treats that shell by name."]}, "notes": ["Nd is calculated as trivalent, with its 4f electrons held in the core, so their moment and levels are left out.", "Holding 4f in the core can leave false steps in formation energy against La and Lu, which keep it in the valence. We haven't measured them in LAK. A frozen 4f shell overstates the lanthanides' contraction. In our r²SCAN tests against measured cells, insulators' volumes were typically 2% too large with Pr or Nd and 1 to 2% too small with Dy to Tm, against 0.5% too large with Y, La or Lu."], "structure": {"cell": {"a": 4.313, "c": 14.765}, "sites": [["Nd", "4a", 0, 0, 0], ["Al", "4a", 0, 0, 0.4165], ["Ge", "4a", 0, 0, 0.5828]], "relaxed_in": "LAK", "starting_structure": "a calculated one from the Materials Project", "before_relaxation": {"space_group": "I4_1md", "cell": {"a": 4.268, "c": 14.655}, "sites": [["Nd", "4a", 0, 0, 0], ["Al", "4a", 0, 0, 0.416], ["Ge", "4a", 0, 0, 0.5821]]}}, "values": {"volume_Å3_per_atom": 22.89, "density_g_per_cm3": 5.9, "formation_energy_eV_per_atom": -0.69, "band_gap_eV": 0.0, "magnetic_order_without_4f_moments": "none"}, "notes_on_the_results": {"notes": ["Relaxed NdAlGe: space group I4_1md, 6 atoms in the primitive cell, 22.89 Å³ per atom, 5.90 g/cm³", "Neighbours: Nd has 6 Al (2 at 3.27 and 4 at 3.29 Å) and 6 Ge (2 at 3.28 and 4 at 3.29 Å). Al has 3 Ge (1 at 2.46 and 2 at 2.49 Å) and 6 Nd (2 at 3.27 and 4 at 3.29 Å). Ge has 3 Al (1 at 2.46 and 2 at 2.49 Å) and 6 Nd (2 at 3.28 and 4 at 3.29 Å).", "Formation energy: −0.690 eV per atom, from double hcp Nd (space group P6_3/mmc, with weak antiferromagnetic 5d moments in LAK), fcc Al (space group Fm-3m) and Ge (space group Fd-3m).", "Magnetism: no moments. No lower state came from starting with parallel spins. Nd's 4f moment is left out, since its 4f electrons are held in the core.", "Band gap (LAK): none, as the valence and conduction bands overlap, by at least 0.22 eV. The density of states at the Fermi level, averaged over about 0.1 eV, is 0.06 per eV per atom."]}, "run_times": {"this_calculation": ["VASP, LAK single point, 4 runs (6 atoms): from 97 s (36 k-points, spin-polarised, light settings) to 4.1 min (400 k-points) on 4 vCPUs (AMD EPYC), summing to 10 min.", "The learned potential PET-OMat, finite-difference Hessian to precondition DFT's relaxation, 2 runs (6 atoms): 7 to 9 s each on 4 vCPUs (Intel Xeon).", "VASP, LAK relaxation, 2 runs (6 atoms): 2.6 min (64 k-points, 4 steps) and 3.1 min (147 k-points, 3 steps) on 4 vCPUs (AMD EPYC).", "VASP, LAK single point with band energies (6 atoms, 400 k-points, bands at 472 k-points): 8.8 min on 16 vCPUs (AMD EPYC).", "Together these used 3.4 vCPU-hours."]}}